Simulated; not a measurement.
{"series": "Quadrupole couplings: single H atoms in oxygen vacancies in amorphous In–Ga–Zn oxides with In:Zn = 1:2", "what_changes": "Ga's share of the cations, and the rate of cooling where the members' names differ in it", "about": "These values are gathered from the members' own records, and the series may have further members that aren't given here. A pair of members is compared in the methods that have both. The methods disagree on it if two put it in opposite orders, each by more than any stated margin, and it's otherwise too close to tell if one is within that margin. Signs are counted likewise. A percentage is null where the mean size is within the margin. Agreement between methods doesn't show that they're right.", "quantities": [{"quantity": "the mean over a film of the size of ²H's C_Q at an H on metal at charge +1, in MHz", "methods_and_checks": ["Plane-wave PAW DFT in VASP 6.6.1, with the potentials In_d, Ga_d_GW, Zn, O and H, at 450 eV, in a periodic amorphous cell of about 72 metal atoms, made self-consistent at the one k-point (¼, ¼, ¼). Each run begins with a rough one in PBEsol, which in a charged cell gives a BRMIX warning, as it starts from neutral atoms. Every run is a single point at a structure that r²SCAN relaxed in our DFT code, in a cell that a learned potential had quenched. A defect's structure is a minimum from a search about one site. It needn't be the lowest there, nor its charge the stable one. The cell has one defect for about 100 O, and a uniform background cancels any charge. Its O are matched to the perfect film's by the least movement, which also names any vacant site, and a distance from the defect is from the nearest of that site and its H. r²SCAN and LAK are meta-GGAs, and HSE06 is a screened hybrid. A quadrupole coupling, as NMR sees it, is C_Q = eQV_zz/h, where V_zz is the largest principal value in size of the electric field gradient at the nucleus, with the atoms at rest and no spin. η is that tensor's asymmetry, from 0 to 1, and near 1 the sign of C_Q means little. Q is 2.85783 for ²H, −25.58 for ¹⁷O, 772 for ¹¹⁵In, 107 for ⁷¹Ga and 122 for ⁶⁷Zn, in mb (Pyykkö, Mol. Phys. 116, 1328, 2018), the last good to 8%. The cores are frozen, so their polarisation is left out. The atoms described are any H, any hydroxyl's O, the nearest metal to any H on metal and, where electrons are trapped, the nearby metal or pair of metals whose spheres gain most s electrons in r²SCAN. Beside an H, those must also match the metals that hold the electrons in our DFT code. If that leaves no O or no metal, the most changed one is added, which is that within 4 Å whose 1s level the defect moves most, up or down. In, Ga and Zn count as bonded to O within 2.65, 2.35 and 2.5 Å, and to H within 2.45, 2.2 and 2.25, and H to O within 1.3. Against PySCF's r²SCAN with all electrons in 11 small molecules, the gradients at In, Ga and Zn were on average 10 to 12% too small with the usual potentials, and 2 to 4% with semicore ones, which free the next s and p shells. With either they were about 4% too small at O, and 3% too large at H. In four cells of amorphous InGaZnO₄, semicore potentials raised In's by 10%, Ga's by 9% and Zn's by 4%. No value here is corrected for that. In five defects' cells with the usual potentials, a cutoff of 600 eV or four k-points moved an element's in r²SCAN by under 1% on average. No larger cell was tried, and no second code has repeated a film. Against seven measured couplings of Zn, Ga and O in crystalline oxides and hydroxides, r²SCAN's median miss was 20%, which misses our bar of 15%, LAK's 20% and HSE06's 18%. r²SCAN's were 20 to 26% too small at three Ga, 43% at the one Zn, and up to 17% too large at three O. With semicore potentials, which we tried afterwards, its median miss was 18%. We found none at In or H, or in a film. Sites with no such form, which can be most of them, give no value. Two sites that lead to one form count once, and a quantity is over those that have it in all its methods. The methods share their atoms, so they can agree on a difference that is only the sample's scatter."], "members": [{"member": "In:Ga:Zn = 1:0:2, cooled at 10 K/ps", "note": "Over 21 values, with a standard error of about 0.002. In 4, the form leaves a lasting rearrangement of the film.", "r²SCAN": 0.047, "LAK": 0.049, "HSE06": 0.049}, {"member": "In:Ga:Zn = 1:1:2, cooled at 30 K/ps", "note": "Over 24 values, with a standard error of about 0.003. In 4, the form lies over another that a wider search found at its site. In 5, the form leaves a lasting rearrangement of the film.", "r²SCAN": 0.055, "LAK": 0.057, "HSE06": 0.057}, {"member": "In:Ga:Zn = 1:3:2, cooled at 10 K/ps", "note": "Over 24 values, with a standard error of about 0.003. In 2, the form lies over another that a wider search found at its site. In 1, the form leaves a lasting rearrangement of the film.", "r²SCAN": 0.063, "LAK": 0.065, "HSE06": 0.065}], "agreement": {"margin": 0.004, "all methods": {"on_each_member's_sign": {"agree": 3, "disagree": 0}, "on_each_pair's_order": {"agree": 3, "disagree": 0}}, "LAK against r²SCAN": {"on_each_member's_sign": {"agree": 3, "disagree": 0}, "on_each_pair's_order": {"agree": 3, "disagree": 0}, "mean_difference": 0.002, "mean_absolute_difference_as_percent_of_the_mean_size": 3.6, "mean_absolute_difference_in_changes_between_members_as_percent_of_their_mean_size": 0.0}, "HSE06 against r²SCAN": {"on_each_member's_sign": {"agree": 3, "disagree": 0}, "on_each_pair's_order": {"agree": 3, "disagree": 0}, "mean_difference": 0.002, "mean_absolute_difference_as_percent_of_the_mean_size": 3.6, "mean_absolute_difference_in_changes_between_members_as_percent_of_their_mean_size": 0.0}}}, {"quantity": "the mean over a film of the size of ²H's C_Q at an H on metal at charge −1 (with two electrons trapped on metals), in MHz", "methods_and_checks": ["Plane-wave PAW DFT in VASP 6.6.1, with the potentials In_d, Ga_d_GW, Zn, O and H, at 450 eV, in a periodic amorphous cell of about 72 metal atoms, made self-consistent at the one k-point (¼, ¼, ¼). Each run begins with a rough one in PBEsol, which in a charged cell gives a BRMIX warning, as it starts from neutral atoms. Every run is a single point at a structure that r²SCAN relaxed in our DFT code, in a cell that a learned potential had quenched. A defect's structure is a minimum from a search about one site. It needn't be the lowest there, nor its charge the stable one. The cell has one defect for about 100 O, and a uniform background cancels any charge. Its O are matched to the perfect film's by the least movement, which also names any vacant site, and a distance from the defect is from the nearest of that site and its H. r²SCAN and LAK are meta-GGAs, and HSE06 is a screened hybrid. A quadrupole coupling, as NMR sees it, is C_Q = eQV_zz/h, where V_zz is the largest principal value in size of the electric field gradient at the nucleus, with the atoms at rest and no spin. η is that tensor's asymmetry, from 0 to 1, and near 1 the sign of C_Q means little. Q is 2.85783 for ²H, −25.58 for ¹⁷O, 772 for ¹¹⁵In, 107 for ⁷¹Ga and 122 for ⁶⁷Zn, in mb (Pyykkö, Mol. Phys. 116, 1328, 2018), the last good to 8%. The cores are frozen, so their polarisation is left out. The atoms described are any H, any hydroxyl's O, the nearest metal to any H on metal and, where electrons are trapped, the nearby metal or pair of metals whose spheres gain most s electrons in r²SCAN. Beside an H, those must also match the metals that hold the electrons in our DFT code. If that leaves no O or no metal, the most changed one is added, which is that within 4 Å whose 1s level the defect moves most, up or down. In, Ga and Zn count as bonded to O within 2.65, 2.35 and 2.5 Å, and to H within 2.45, 2.2 and 2.25, and H to O within 1.3. Against PySCF's r²SCAN with all electrons in 11 small molecules, the gradients at In, Ga and Zn were on average 10 to 12% too small with the usual potentials, and 2 to 4% with semicore ones, which free the next s and p shells. With either they were about 4% too small at O, and 3% too large at H. In four cells of amorphous InGaZnO₄, semicore potentials raised In's by 10%, Ga's by 9% and Zn's by 4%. No value here is corrected for that. In five defects' cells with the usual potentials, a cutoff of 600 eV or four k-points moved an element's in r²SCAN by under 1% on average. No larger cell was tried, and no second code has repeated a film. Against seven measured couplings of Zn, Ga and O in crystalline oxides and hydroxides, r²SCAN's median miss was 20%, which misses our bar of 15%, LAK's 20% and HSE06's 18%. r²SCAN's were 20 to 26% too small at three Ga, 43% at the one Zn, and up to 17% too large at three O. With semicore potentials, which we tried afterwards, its median miss was 18%. We found none at In or H, or in a film. Sites with no such form, which can be most of them, give no value. Two sites that lead to one form count once, and a quantity is over those that have it in all its methods. The methods share their atoms, so they can agree on a difference that is only the sample's scatter."], "members": [{"member": "In:Ga:Zn = 1:0:2, cooled at 10 K/ps", "note": "Over 24 values, with a standard error of about 0.003. In 22, the form is shallow in r²SCAN, and may ionise in a larger cell. In 24, the form is of a sort that in HSE06 is almost never as stable as charge +1, except in Ga-rich films with no In. In 9, the form lies over another that a wider search found at its site. In 4, the form leaves a lasting rearrangement of the film.", "r²SCAN": 0.052, "LAK": 0.053, "HSE06": 0.054}, {"member": "In:Ga:Zn = 1:1:2, cooled at 30 K/ps", "note": "Over 29 values, with a standard error of about 0.003. In 15, the form is shallow in r²SCAN, and may ionise in a larger cell. In 10, the form leaves a lasting rearrangement of the film. In 13, the form lies over another that a wider search found at its site. In 29, the form is of a sort that in HSE06 is almost never as stable as charge +1, except in Ga-rich films with no In.", "r²SCAN": 0.062, "LAK": 0.064, "HSE06": 0.064}, {"member": "In:Ga:Zn = 1:3:2, cooled at 10 K/ps", "note": "Over 26 values, with a standard error of about 0.003. In 5, the form leaves a lasting rearrangement of the film. In 26, the form is of a sort that in HSE06 is almost never as stable as charge +1, except in Ga-rich films with no In. In 8, the form lies over another that a wider search found at its site. In 8, the form is shallow in r²SCAN, and may ionise in a larger cell. In 1, the form relaxes to another structure in HSE06.", "r²SCAN": 0.066, "LAK": 0.069, "HSE06": 0.068}], "agreement": {"margin": 0.005, "all methods": {"on_each_member's_sign": {"agree": 3, "disagree": 0}, "on_each_pair's_order": {"agree": 2, "disagree": 0, "too_close_to_tell": 1}}, "LAK against r²SCAN": {"on_each_member's_sign": {"agree": 3, "disagree": 0}, "on_each_pair's_order": {"agree": 2, "disagree": 0, "too_close_to_tell": 1}, "mean_difference": 0.002, "mean_absolute_difference_as_percent_of_the_mean_size": 3.3, "mean_absolute_difference_in_changes_between_members_as_percent_of_their_mean_size": 14.3}, "HSE06 against r²SCAN": {"on_each_member's_sign": {"agree": 3, "disagree": 0}, "on_each_pair's_order": {"agree": 2, "disagree": 0, "too_close_to_tell": 1}, "mean_difference": 0.002, "mean_absolute_difference_as_percent_of_the_mean_size": 3.3, "mean_absolute_difference_in_changes_between_members_as_percent_of_their_mean_size": 0.0}}}, {"quantity": "the mean over a film of the size of ¹¹⁵In's C_Q at a metal with a share of the trapped electrons at charge −1 (with two electrons trapped on metals), in MHz", "methods_and_checks": ["Plane-wave PAW DFT in VASP 6.6.1, with the potentials In_d, Ga_d_GW, Zn, O and H, at 450 eV, in a periodic amorphous cell of about 72 metal atoms, made self-consistent at the one k-point (¼, ¼, ¼). Each run begins with a rough one in PBEsol, which in a charged cell gives a BRMIX warning, as it starts from neutral atoms. Every run is a single point at a structure that r²SCAN relaxed in our DFT code, in a cell that a learned potential had quenched. A defect's structure is a minimum from a search about one site. It needn't be the lowest there, nor its charge the stable one. The cell has one defect for about 100 O, and a uniform background cancels any charge. Its O are matched to the perfect film's by the least movement, which also names any vacant site, and a distance from the defect is from the nearest of that site and its H. r²SCAN and LAK are meta-GGAs, and HSE06 is a screened hybrid. A quadrupole coupling, as NMR sees it, is C_Q = eQV_zz/h, where V_zz is the largest principal value in size of the electric field gradient at the nucleus, with the atoms at rest and no spin. η is that tensor's asymmetry, from 0 to 1, and near 1 the sign of C_Q means little. Q is 2.85783 for ²H, −25.58 for ¹⁷O, 772 for ¹¹⁵In, 107 for ⁷¹Ga and 122 for ⁶⁷Zn, in mb (Pyykkö, Mol. Phys. 116, 1328, 2018), the last good to 8%. The cores are frozen, so their polarisation is left out. The atoms described are any H, any hydroxyl's O, the nearest metal to any H on metal and, where electrons are trapped, the nearby metal or pair of metals whose spheres gain most s electrons in r²SCAN. Beside an H, those must also match the metals that hold the electrons in our DFT code. If that leaves no O or no metal, the most changed one is added, which is that within 4 Å whose 1s level the defect moves most, up or down. In, Ga and Zn count as bonded to O within 2.65, 2.35 and 2.5 Å, and to H within 2.45, 2.2 and 2.25, and H to O within 1.3. Against PySCF's r²SCAN with all electrons in 11 small molecules, the gradients at In, Ga and Zn were on average 10 to 12% too small with the usual potentials, and 2 to 4% with semicore ones, which free the next s and p shells. With either they were about 4% too small at O, and 3% too large at H. In four cells of amorphous InGaZnO₄, semicore potentials raised In's by 10%, Ga's by 9% and Zn's by 4%. No value here is corrected for that. In five defects' cells with the usual potentials, a cutoff of 600 eV or four k-points moved an element's in r²SCAN by under 1% on average. No larger cell was tried, and no second code has repeated a film. Against seven measured couplings of Zn, Ga and O in crystalline oxides and hydroxides, r²SCAN's median miss was 20%, which misses our bar of 15%, LAK's 20% and HSE06's 18%. r²SCAN's were 20 to 26% too small at three Ga, 43% at the one Zn, and up to 17% too large at three O. With semicore potentials, which we tried afterwards, its median miss was 18%. We found none at In or H, or in a film. Sites with no such form, which can be most of them, give no value. Two sites that lead to one form count once, and a quantity is over those that have it in all its methods. The methods share their atoms, so they can agree on a difference that is only the sample's scatter."], "members": [{"member": "In:Ga:Zn = 1:0:2, cooled at 10 K/ps", "note": "Over 21 values, with a standard error of about 14. In 20, the form is shallow in r²SCAN, and may ionise in a larger cell. In 21, the form is of a sort that in HSE06 is almost never as stable as charge +1, except in Ga-rich films with no In. In 8, the form lies over another that a wider search found at its site. In 4, the form leaves a lasting rearrangement of the film.", "r²SCAN": 258.0, "LAK": 263.0, "HSE06": 274.0}, {"member": "In:Ga:Zn = 1:1:2, cooled at 30 K/ps", "note": "Over 23 values, with a standard error of about 21. In 23, the form is of a sort that in HSE06 is almost never as stable as charge +1, except in Ga-rich films with no In. In 11, the form is shallow in r²SCAN, and may ionise in a larger cell. In 10, the form leaves a lasting rearrangement of the film. In 10, the form lies over another that a wider search found at its site.", "r²SCAN": 296.0, "LAK": 304.0, "HSE06": 314.0}, {"member": "In:Ga:Zn = 1:3:2, cooled at 10 K/ps", "note": "Over 13 values, with a standard error of about 30. In 4, the form leaves a lasting rearrangement of the film. In 13, the form is of a sort that in HSE06 is almost never as stable as charge +1, except in Ga-rich films with no In. In 3, the form lies over another that a wider search found at its site. In 4, the form is shallow in r²SCAN, and may ionise in a larger cell.", "r²SCAN": 333.0, "LAK": 341.0, "HSE06": 353.0}], "agreement": {"margin": 42.0, "all methods": {"on_each_member's_sign": {"agree": 3, "disagree": 0}, "on_each_pair's_order": {"agree": 1, "disagree": 0, "too_close_to_tell": 2}}, "LAK against r²SCAN": {"on_each_member's_sign": {"agree": 3, "disagree": 0}, "on_each_pair's_order": {"agree": 1, "disagree": 0, "too_close_to_tell": 2}, "mean_difference": 7.0, "mean_absolute_difference_as_percent_of_the_mean_size": 2.4, "mean_absolute_difference_in_changes_between_members_as_percent_of_their_mean_size": 4.0}, "HSE06 against r²SCAN": {"on_each_member's_sign": {"agree": 3, "disagree": 0}, "on_each_pair's_order": {"agree": 1, "disagree": 0, "too_close_to_tell": 2}, "mean_difference": 18.0, "mean_absolute_difference_as_percent_of_the_mean_size": 6.1, "mean_absolute_difference_in_changes_between_members_as_percent_of_their_mean_size": 5.3}}}, {"quantity": "the mean over a film of the size of ¹⁷O's C_Q at the most changed O within 4 Å at charge +1, in MHz", "methods_and_checks": ["Plane-wave PAW DFT in VASP 6.6.1, with the potentials In_d, Ga_d_GW, Zn, O and H, at 450 eV, in a periodic amorphous cell of about 72 metal atoms, made self-consistent at the one k-point (¼, ¼, ¼). Each run begins with a rough one in PBEsol, which in a charged cell gives a BRMIX warning, as it starts from neutral atoms. Every run is a single point at a structure that r²SCAN relaxed in our DFT code, in a cell that a learned potential had quenched. A defect's structure is a minimum from a search about one site. It needn't be the lowest there, nor its charge the stable one. The cell has one defect for about 100 O, and a uniform background cancels any charge. Its O are matched to the perfect film's by the least movement, which also names any vacant site, and a distance from the defect is from the nearest of that site and its H. r²SCAN and LAK are meta-GGAs, and HSE06 is a screened hybrid. A quadrupole coupling, as NMR sees it, is C_Q = eQV_zz/h, where V_zz is the largest principal value in size of the electric field gradient at the nucleus, with the atoms at rest and no spin. η is that tensor's asymmetry, from 0 to 1, and near 1 the sign of C_Q means little. Q is 2.85783 for ²H, −25.58 for ¹⁷O, 772 for ¹¹⁵In, 107 for ⁷¹Ga and 122 for ⁶⁷Zn, in mb (Pyykkö, Mol. Phys. 116, 1328, 2018), the last good to 8%. The cores are frozen, so their polarisation is left out. The atoms described are any H, any hydroxyl's O, the nearest metal to any H on metal and, where electrons are trapped, the nearby metal or pair of metals whose spheres gain most s electrons in r²SCAN. Beside an H, those must also match the metals that hold the electrons in our DFT code. If that leaves no O or no metal, the most changed one is added, which is that within 4 Å whose 1s level the defect moves most, up or down. In, Ga and Zn count as bonded to O within 2.65, 2.35 and 2.5 Å, and to H within 2.45, 2.2 and 2.25, and H to O within 1.3. Against PySCF's r²SCAN with all electrons in 11 small molecules, the gradients at In, Ga and Zn were on average 10 to 12% too small with the usual potentials, and 2 to 4% with semicore ones, which free the next s and p shells. With either they were about 4% too small at O, and 3% too large at H. In four cells of amorphous InGaZnO₄, semicore potentials raised In's by 10%, Ga's by 9% and Zn's by 4%. No value here is corrected for that. In five defects' cells with the usual potentials, a cutoff of 600 eV or four k-points moved an element's in r²SCAN by under 1% on average. No larger cell was tried, and no second code has repeated a film. Against seven measured couplings of Zn, Ga and O in crystalline oxides and hydroxides, r²SCAN's median miss was 20%, which misses our bar of 15%, LAK's 20% and HSE06's 18%. r²SCAN's were 20 to 26% too small at three Ga, 43% at the one Zn, and up to 17% too large at three O. With semicore potentials, which we tried afterwards, its median miss was 18%. We found none at In or H, or in a film. Sites with no such form, which can be most of them, give no value. Two sites that lead to one form count once, and a quantity is over those that have it in all its methods. The methods share their atoms, so they can agree on a difference that is only the sample's scatter."], "members": [{"member": "In:Ga:Zn = 1:0:2, cooled at 10 K/ps", "note": "Over 21 values, with a standard error of about 0.31. In 4, the form leaves a lasting rearrangement of the film.", "r²SCAN": 3.08, "LAK": 2.9, "HSE06": 3.23}, {"member": "In:Ga:Zn = 1:1:2, cooled at 30 K/ps", "note": "Over 24 values, with a standard error of about 0.27. In 4, the form lies over another that a wider search found at its site. In 5, the form leaves a lasting rearrangement of the film.", "r²SCAN": 3.62, "LAK": 3.43, "HSE06": 3.75}, {"member": "In:Ga:Zn = 1:3:2, cooled at 10 K/ps", "note": "Over 24 values, with a standard error of about 0.30. In 2, the form lies over another that a wider search found at its site. In 1, the form leaves a lasting rearrangement of the film.", "r²SCAN": 4.16, "LAK": 3.93, "HSE06": 4.3}], "agreement": {"margin": 0.44, "all methods": {"on_each_member's_sign": {"agree": 3, "disagree": 0}, "on_each_pair's_order": {"agree": 3, "disagree": 0}}, "LAK against r²SCAN": {"on_each_member's_sign": {"agree": 3, "disagree": 0}, "on_each_pair's_order": {"agree": 3, "disagree": 0}, "mean_difference": -0.2, "mean_absolute_difference_as_percent_of_the_mean_size": 5.5, "mean_absolute_difference_in_changes_between_members_as_percent_of_their_mean_size": 4.6}, "HSE06 against r²SCAN": {"on_each_member's_sign": {"agree": 3, "disagree": 0}, "on_each_pair's_order": {"agree": 3, "disagree": 0}, "mean_difference": 0.14, "mean_absolute_difference_as_percent_of_the_mean_size": 3.9, "mean_absolute_difference_in_changes_between_members_as_percent_of_their_mean_size": 1.9}}}, {"quantity": "the mean over a film of the size of ¹⁷O's C_Q at the most changed O within 4 Å at charge −1 (with two electrons trapped on metals), in MHz", "methods_and_checks": ["Plane-wave PAW DFT in VASP 6.6.1, with the potentials In_d, Ga_d_GW, Zn, O and H, at 450 eV, in a periodic amorphous cell of about 72 metal atoms, made self-consistent at the one k-point (¼, ¼, ¼). Each run begins with a rough one in PBEsol, which in a charged cell gives a BRMIX warning, as it starts from neutral atoms. Every run is a single point at a structure that r²SCAN relaxed in our DFT code, in a cell that a learned potential had quenched. A defect's structure is a minimum from a search about one site. It needn't be the lowest there, nor its charge the stable one. The cell has one defect for about 100 O, and a uniform background cancels any charge. Its O are matched to the perfect film's by the least movement, which also names any vacant site, and a distance from the defect is from the nearest of that site and its H. r²SCAN and LAK are meta-GGAs, and HSE06 is a screened hybrid. A quadrupole coupling, as NMR sees it, is C_Q = eQV_zz/h, where V_zz is the largest principal value in size of the electric field gradient at the nucleus, with the atoms at rest and no spin. η is that tensor's asymmetry, from 0 to 1, and near 1 the sign of C_Q means little. Q is 2.85783 for ²H, −25.58 for ¹⁷O, 772 for ¹¹⁵In, 107 for ⁷¹Ga and 122 for ⁶⁷Zn, in mb (Pyykkö, Mol. Phys. 116, 1328, 2018), the last good to 8%. The cores are frozen, so their polarisation is left out. The atoms described are any H, any hydroxyl's O, the nearest metal to any H on metal and, where electrons are trapped, the nearby metal or pair of metals whose spheres gain most s electrons in r²SCAN. Beside an H, those must also match the metals that hold the electrons in our DFT code. If that leaves no O or no metal, the most changed one is added, which is that within 4 Å whose 1s level the defect moves most, up or down. In, Ga and Zn count as bonded to O within 2.65, 2.35 and 2.5 Å, and to H within 2.45, 2.2 and 2.25, and H to O within 1.3. Against PySCF's r²SCAN with all electrons in 11 small molecules, the gradients at In, Ga and Zn were on average 10 to 12% too small with the usual potentials, and 2 to 4% with semicore ones, which free the next s and p shells. With either they were about 4% too small at O, and 3% too large at H. In four cells of amorphous InGaZnO₄, semicore potentials raised In's by 10%, Ga's by 9% and Zn's by 4%. No value here is corrected for that. In five defects' cells with the usual potentials, a cutoff of 600 eV or four k-points moved an element's in r²SCAN by under 1% on average. No larger cell was tried, and no second code has repeated a film. Against seven measured couplings of Zn, Ga and O in crystalline oxides and hydroxides, r²SCAN's median miss was 20%, which misses our bar of 15%, LAK's 20% and HSE06's 18%. r²SCAN's were 20 to 26% too small at three Ga, 43% at the one Zn, and up to 17% too large at three O. With semicore potentials, which we tried afterwards, its median miss was 18%. We found none at In or H, or in a film. Sites with no such form, which can be most of them, give no value. Two sites that lead to one form count once, and a quantity is over those that have it in all its methods. The methods share their atoms, so they can agree on a difference that is only the sample's scatter."], "members": [{"member": "In:Ga:Zn = 1:0:2, cooled at 10 K/ps", "note": "Over 24 values, with a standard error of about 0.24. In 22, the form is shallow in r²SCAN, and may ionise in a larger cell. In 24, the form is of a sort that in HSE06 is almost never as stable as charge +1, except in Ga-rich films with no In. In 9, the form lies over another that a wider search found at its site. In 4, the form leaves a lasting rearrangement of the film.", "r²SCAN": 3.04, "LAK": 2.89, "HSE06": 3.17}, {"member": "In:Ga:Zn = 1:1:2, cooled at 30 K/ps", "note": "Over 29 values, with a standard error of about 0.23. In 15, the form is shallow in r²SCAN, and may ionise in a larger cell. In 10, the form leaves a lasting rearrangement of the film. In 13, the form lies over another that a wider search found at its site. In 29, the form is of a sort that in HSE06 is almost never as stable as charge +1, except in Ga-rich films with no In.", "r²SCAN": 3.54, "LAK": 3.32, "HSE06": 3.69}, {"member": "In:Ga:Zn = 1:3:2, cooled at 10 K/ps", "note": "Over 26 values, with a standard error of about 0.22. In 5, the form leaves a lasting rearrangement of the film. In 26, the form is of a sort that in HSE06 is almost never as stable as charge +1, except in Ga-rich films with no In. In 8, the form lies over another that a wider search found at its site. In 8, the form is shallow in r²SCAN, and may ionise in a larger cell. In 1, the form relaxes to another structure in HSE06.", "r²SCAN": 4.19, "LAK": 3.94, "HSE06": 4.36}], "agreement": {"margin": 0.34, "all methods": {"on_each_member's_sign": {"agree": 3, "disagree": 0}, "on_each_pair's_order": {"agree": 3, "disagree": 0}}, "LAK against r²SCAN": {"on_each_member's_sign": {"agree": 3, "disagree": 0}, "on_each_pair's_order": {"agree": 3, "disagree": 0}, "mean_difference": -0.207, "mean_absolute_difference_as_percent_of_the_mean_size": 5.8, "mean_absolute_difference_in_changes_between_members_as_percent_of_their_mean_size": 8.7}, "HSE06 against r²SCAN": {"on_each_member's_sign": {"agree": 3, "disagree": 0}, "on_each_pair's_order": {"agree": 3, "disagree": 0}, "mean_difference": 0.15, "mean_absolute_difference_as_percent_of_the_mean_size": 4.2, "mean_absolute_difference_in_changes_between_members_as_percent_of_their_mean_size": 3.5}}}, {"quantity": "the mean over a film of the size of ⁶⁷Zn's C_Q at a metal with a share of the trapped electrons at charge −1 (with two electrons trapped on metals), in MHz", "methods_and_checks": ["Plane-wave PAW DFT in VASP 6.6.1, with the potentials In_d, Ga_d_GW, Zn, O and H, at 450 eV, in a periodic amorphous cell of about 72 metal atoms, made self-consistent at the one k-point (¼, ¼, ¼). Each run begins with a rough one in PBEsol, which in a charged cell gives a BRMIX warning, as it starts from neutral atoms. Every run is a single point at a structure that r²SCAN relaxed in our DFT code, in a cell that a learned potential had quenched. A defect's structure is a minimum from a search about one site. It needn't be the lowest there, nor its charge the stable one. The cell has one defect for about 100 O, and a uniform background cancels any charge. Its O are matched to the perfect film's by the least movement, which also names any vacant site, and a distance from the defect is from the nearest of that site and its H. r²SCAN and LAK are meta-GGAs, and HSE06 is a screened hybrid. A quadrupole coupling, as NMR sees it, is C_Q = eQV_zz/h, where V_zz is the largest principal value in size of the electric field gradient at the nucleus, with the atoms at rest and no spin. η is that tensor's asymmetry, from 0 to 1, and near 1 the sign of C_Q means little. Q is 2.85783 for ²H, −25.58 for ¹⁷O, 772 for ¹¹⁵In, 107 for ⁷¹Ga and 122 for ⁶⁷Zn, in mb (Pyykkö, Mol. Phys. 116, 1328, 2018), the last good to 8%. The cores are frozen, so their polarisation is left out. The atoms described are any H, any hydroxyl's O, the nearest metal to any H on metal and, where electrons are trapped, the nearby metal or pair of metals whose spheres gain most s electrons in r²SCAN. Beside an H, those must also match the metals that hold the electrons in our DFT code. If that leaves no O or no metal, the most changed one is added, which is that within 4 Å whose 1s level the defect moves most, up or down. In, Ga and Zn count as bonded to O within 2.65, 2.35 and 2.5 Å, and to H within 2.45, 2.2 and 2.25, and H to O within 1.3. Against PySCF's r²SCAN with all electrons in 11 small molecules, the gradients at In, Ga and Zn were on average 10 to 12% too small with the usual potentials, and 2 to 4% with semicore ones, which free the next s and p shells. With either they were about 4% too small at O, and 3% too large at H. In four cells of amorphous InGaZnO₄, semicore potentials raised In's by 10%, Ga's by 9% and Zn's by 4%. No value here is corrected for that. In five defects' cells with the usual potentials, a cutoff of 600 eV or four k-points moved an element's in r²SCAN by under 1% on average. No larger cell was tried, and no second code has repeated a film. Against seven measured couplings of Zn, Ga and O in crystalline oxides and hydroxides, r²SCAN's median miss was 20%, which misses our bar of 15%, LAK's 20% and HSE06's 18%. r²SCAN's were 20 to 26% too small at three Ga, 43% at the one Zn, and up to 17% too large at three O. With semicore potentials, which we tried afterwards, its median miss was 18%. We found none at In or H, or in a film. Sites with no such form, which can be most of them, give no value. Two sites that lead to one form count once, and a quantity is over those that have it in all its methods. The methods share their atoms, so they can agree on a difference that is only the sample's scatter."], "members": [{"member": "In:Ga:Zn = 1:0:2, cooled at 10 K/ps", "note": "Over 19 values, with a standard error of about 2.9. In 17, the form is shallow in r²SCAN, and may ionise in a larger cell. In 19, the form is of a sort that in HSE06 is almost never as stable as charge +1, except in Ga-rich films with no In. In 2, the form leaves a lasting rearrangement of the film. In 8, the form lies over another that a wider search found at its site.", "r²SCAN": 21.7, "LAK": 22.5, "HSE06": 22.7}, {"member": "In:Ga:Zn = 1:1:2, cooled at 30 K/ps", "note": "Over 14 values, with a standard error of about 2.4. In 9, the form is shallow in r²SCAN, and may ionise in a larger cell. In 8, the form lies over another that a wider search found at its site. In 14, the form is of a sort that in HSE06 is almost never as stable as charge +1, except in Ga-rich films with no In. In 6, the form leaves a lasting rearrangement of the film.", "r²SCAN": 22.8, "LAK": 23.5, "HSE06": 23.6}, {"member": "In:Ga:Zn = 1:3:2, cooled at 10 K/ps", "note": "Over 11 values, with a standard error of about 4.1. In 5, the form lies over another that a wider search found at its site. In 11, the form is of a sort that in HSE06 is almost never as stable as charge +1, except in Ga-rich films with no In. In 5, the form is shallow in r²SCAN, and may ionise in a larger cell. In 1, the form leaves a lasting rearrangement of the film.", "r²SCAN": 23.7, "LAK": 24.4, "HSE06": 24.7}], "agreement": {"margin": 5.8, "all methods": {"on_each_member's_sign": {"agree": 3, "disagree": 0}, "on_each_pair's_order": {"agree": 0, "disagree": 0, "too_close_to_tell": 3}}, "LAK against r²SCAN": {"on_each_member's_sign": {"agree": 3, "disagree": 0}, "on_each_pair's_order": {"agree": 0, "disagree": 0, "too_close_to_tell": 3}, "mean_difference": 0.733, "mean_absolute_difference_as_percent_of_the_mean_size": 3.2, "mean_absolute_difference_in_changes_between_members_as_percent_of_their_mean_size": null}, "HSE06 against r²SCAN": {"on_each_member's_sign": {"agree": 3, "disagree": 0}, "on_each_pair's_order": {"agree": 0, "disagree": 0, "too_close_to_tell": 3}, "mean_difference": 0.933, "mean_absolute_difference_as_percent_of_the_mean_size": 4.1, "mean_absolute_difference_in_changes_between_members_as_percent_of_their_mean_size": null}}}, {"quantity": "the mean over a film of the size of ⁶⁷Zn's C_Q at the nearest metal to an H on metal at charge +1, in MHz", "methods_and_checks": ["Plane-wave PAW DFT in VASP 6.6.1, with the potentials In_d, Ga_d_GW, Zn, O and H, at 450 eV, in a periodic amorphous cell of about 72 metal atoms, made self-consistent at the one k-point (¼, ¼, ¼). Each run begins with a rough one in PBEsol, which in a charged cell gives a BRMIX warning, as it starts from neutral atoms. Every run is a single point at a structure that r²SCAN relaxed in our DFT code, in a cell that a learned potential had quenched. A defect's structure is a minimum from a search about one site. It needn't be the lowest there, nor its charge the stable one. The cell has one defect for about 100 O, and a uniform background cancels any charge. Its O are matched to the perfect film's by the least movement, which also names any vacant site, and a distance from the defect is from the nearest of that site and its H. r²SCAN and LAK are meta-GGAs, and HSE06 is a screened hybrid. A quadrupole coupling, as NMR sees it, is C_Q = eQV_zz/h, where V_zz is the largest principal value in size of the electric field gradient at the nucleus, with the atoms at rest and no spin. η is that tensor's asymmetry, from 0 to 1, and near 1 the sign of C_Q means little. Q is 2.85783 for ²H, −25.58 for ¹⁷O, 772 for ¹¹⁵In, 107 for ⁷¹Ga and 122 for ⁶⁷Zn, in mb (Pyykkö, Mol. Phys. 116, 1328, 2018), the last good to 8%. The cores are frozen, so their polarisation is left out. The atoms described are any H, any hydroxyl's O, the nearest metal to any H on metal and, where electrons are trapped, the nearby metal or pair of metals whose spheres gain most s electrons in r²SCAN. Beside an H, those must also match the metals that hold the electrons in our DFT code. If that leaves no O or no metal, the most changed one is added, which is that within 4 Å whose 1s level the defect moves most, up or down. In, Ga and Zn count as bonded to O within 2.65, 2.35 and 2.5 Å, and to H within 2.45, 2.2 and 2.25, and H to O within 1.3. Against PySCF's r²SCAN with all electrons in 11 small molecules, the gradients at In, Ga and Zn were on average 10 to 12% too small with the usual potentials, and 2 to 4% with semicore ones, which free the next s and p shells. With either they were about 4% too small at O, and 3% too large at H. In four cells of amorphous InGaZnO₄, semicore potentials raised In's by 10%, Ga's by 9% and Zn's by 4%. No value here is corrected for that. In five defects' cells with the usual potentials, a cutoff of 600 eV or four k-points moved an element's in r²SCAN by under 1% on average. No larger cell was tried, and no second code has repeated a film. Against seven measured couplings of Zn, Ga and O in crystalline oxides and hydroxides, r²SCAN's median miss was 20%, which misses our bar of 15%, LAK's 20% and HSE06's 18%. r²SCAN's were 20 to 26% too small at three Ga, 43% at the one Zn, and up to 17% too large at three O. With semicore potentials, which we tried afterwards, its median miss was 18%. We found none at In or H, or in a film. Sites with no such form, which can be most of them, give no value. Two sites that lead to one form count once, and a quantity is over those that have it in all its methods. The methods share their atoms, so they can agree on a difference that is only the sample's scatter."], "members": [{"member": "In:Ga:Zn = 1:0:2, cooled at 10 K/ps", "note": "Over 18 values, with a standard error of about 1.5. In 4, the form leaves a lasting rearrangement of the film.", "r²SCAN": 18.6, "LAK": 18.9, "HSE06": 19.2}, {"member": "In:Ga:Zn = 1:1:2, cooled at 30 K/ps", "note": "Over 12 values, with a standard error of about 2.1. In 3, the form lies over another that a wider search found at its site. In 1, the form leaves a lasting rearrangement of the film.", "r²SCAN": 23.0, "LAK": 23.3, "HSE06": 23.9}, {"member": "In:Ga:Zn = 1:3:2, cooled at 10 K/ps", "note": "Over 4 values, with a standard error of about 1.1.", "r²SCAN": 20.8, "LAK": 21.2, "HSE06": 21.5}], "agreement": {"margin": 3.0, "all methods": {"on_each_member's_sign": {"agree": 3, "disagree": 0}, "on_each_pair's_order": {"agree": 1, "disagree": 0, "too_close_to_tell": 2}}, "LAK against r²SCAN": {"on_each_member's_sign": {"agree": 3, "disagree": 0}, "on_each_pair's_order": {"agree": 1, "disagree": 0, "too_close_to_tell": 2}, "mean_difference": 0.333, "mean_absolute_difference_as_percent_of_the_mean_size": 1.6, "mean_absolute_difference_in_changes_between_members_as_percent_of_their_mean_size": null}, "HSE06 against r²SCAN": {"on_each_member's_sign": {"agree": 3, "disagree": 0}, "on_each_pair's_order": {"agree": 1, "disagree": 0, "too_close_to_tell": 2}, "mean_difference": 0.733, "mean_absolute_difference_as_percent_of_the_mean_size": 3.5, "mean_absolute_difference_in_changes_between_members_as_percent_of_their_mean_size": null}}}, {"quantity": "the mean over a film of the size of ⁶⁷Zn's C_Q at the nearest metal to an H on metal at charge −1 (with two electrons trapped on metals), in MHz", "methods_and_checks": ["Plane-wave PAW DFT in VASP 6.6.1, with the potentials In_d, Ga_d_GW, Zn, O and H, at 450 eV, in a periodic amorphous cell of about 72 metal atoms, made self-consistent at the one k-point (¼, ¼, ¼). Each run begins with a rough one in PBEsol, which in a charged cell gives a BRMIX warning, as it starts from neutral atoms. Every run is a single point at a structure that r²SCAN relaxed in our DFT code, in a cell that a learned potential had quenched. A defect's structure is a minimum from a search about one site. It needn't be the lowest there, nor its charge the stable one. The cell has one defect for about 100 O, and a uniform background cancels any charge. Its O are matched to the perfect film's by the least movement, which also names any vacant site, and a distance from the defect is from the nearest of that site and its H. r²SCAN and LAK are meta-GGAs, and HSE06 is a screened hybrid. A quadrupole coupling, as NMR sees it, is C_Q = eQV_zz/h, where V_zz is the largest principal value in size of the electric field gradient at the nucleus, with the atoms at rest and no spin. η is that tensor's asymmetry, from 0 to 1, and near 1 the sign of C_Q means little. Q is 2.85783 for ²H, −25.58 for ¹⁷O, 772 for ¹¹⁵In, 107 for ⁷¹Ga and 122 for ⁶⁷Zn, in mb (Pyykkö, Mol. Phys. 116, 1328, 2018), the last good to 8%. The cores are frozen, so their polarisation is left out. The atoms described are any H, any hydroxyl's O, the nearest metal to any H on metal and, where electrons are trapped, the nearby metal or pair of metals whose spheres gain most s electrons in r²SCAN. Beside an H, those must also match the metals that hold the electrons in our DFT code. If that leaves no O or no metal, the most changed one is added, which is that within 4 Å whose 1s level the defect moves most, up or down. In, Ga and Zn count as bonded to O within 2.65, 2.35 and 2.5 Å, and to H within 2.45, 2.2 and 2.25, and H to O within 1.3. Against PySCF's r²SCAN with all electrons in 11 small molecules, the gradients at In, Ga and Zn were on average 10 to 12% too small with the usual potentials, and 2 to 4% with semicore ones, which free the next s and p shells. With either they were about 4% too small at O, and 3% too large at H. In four cells of amorphous InGaZnO₄, semicore potentials raised In's by 10%, Ga's by 9% and Zn's by 4%. No value here is corrected for that. In five defects' cells with the usual potentials, a cutoff of 600 eV or four k-points moved an element's in r²SCAN by under 1% on average. No larger cell was tried, and no second code has repeated a film. Against seven measured couplings of Zn, Ga and O in crystalline oxides and hydroxides, r²SCAN's median miss was 20%, which misses our bar of 15%, LAK's 20% and HSE06's 18%. r²SCAN's were 20 to 26% too small at three Ga, 43% at the one Zn, and up to 17% too large at three O. With semicore potentials, which we tried afterwards, its median miss was 18%. We found none at In or H, or in a film. Sites with no such form, which can be most of them, give no value. Two sites that lead to one form count once, and a quantity is over those that have it in all its methods. The methods share their atoms, so they can agree on a difference that is only the sample's scatter."], "members": [{"member": "In:Ga:Zn = 1:0:2, cooled at 10 K/ps", "note": "Over 23 values, with a standard error of about 0.9. In 21, the form is shallow in r²SCAN, and may ionise in a larger cell. In 23, the form is of a sort that in HSE06 is almost never as stable as charge +1, except in Ga-rich films with no In. In 8, the form lies over another that a wider search found at its site. In 4, the form leaves a lasting rearrangement of the film.", "r²SCAN": 16.4, "LAK": 16.8, "HSE06": 16.9}, {"member": "In:Ga:Zn = 1:1:2, cooled at 30 K/ps", "note": "Over 18 values, with a standard error of about 1.3. In 18, the form is of a sort that in HSE06 is almost never as stable as charge +1, except in Ga-rich films with no In. In 8, the form is shallow in r²SCAN, and may ionise in a larger cell. In 6, the form leaves a lasting rearrangement of the film. In 6, the form lies over another that a wider search found at its site.", "r²SCAN": 20.5, "LAK": 20.9, "HSE06": 21.3}, {"member": "In:Ga:Zn = 1:3:2, cooled at 10 K/ps", "note": "Over 9 values, with a standard error of about 2.7. In 2, the form lies over another that a wider search found at its site. In 9, the form is of a sort that in HSE06 is almost never as stable as charge +1, except in Ga-rich films with no In. In 1, the form leaves a lasting rearrangement of the film. In 1, the form relaxes to another structure in HSE06. In 2, the form is shallow in r²SCAN, and may ionise in a larger cell.", "r²SCAN": 25.8, "LAK": 26.3, "HSE06": 26.6}], "agreement": {"margin": 3.8, "all methods": {"on_each_member's_sign": {"agree": 3, "disagree": 0}, "on_each_pair's_order": {"agree": 3, "disagree": 0}}, "LAK against r²SCAN": {"on_each_member's_sign": {"agree": 3, "disagree": 0}, "on_each_pair's_order": {"agree": 3, "disagree": 0}, "mean_difference": 0.433, "mean_absolute_difference_as_percent_of_the_mean_size": 2.1, "mean_absolute_difference_in_changes_between_members_as_percent_of_their_mean_size": 1.1}, "HSE06 against r²SCAN": {"on_each_member's_sign": {"agree": 3, "disagree": 0}, "on_each_pair's_order": {"agree": 3, "disagree": 0}, "mean_difference": 0.7, "mean_absolute_difference_as_percent_of_the_mean_size": 3.3, "mean_absolute_difference_in_changes_between_members_as_percent_of_their_mean_size": 3.2}}}, {"quantity": "the mean over a film of the size of ⁷¹Ga's C_Q at a metal with a share of the trapped electrons at charge −1 (with two electrons trapped on metals), in MHz", "methods_and_checks": ["Plane-wave PAW DFT in VASP 6.6.1, with the potentials In_d, Ga_d_GW, Zn, O and H, at 450 eV, in a periodic amorphous cell of about 72 metal atoms, made self-consistent at the one k-point (¼, ¼, ¼). Each run begins with a rough one in PBEsol, which in a charged cell gives a BRMIX warning, as it starts from neutral atoms. Every run is a single point at a structure that r²SCAN relaxed in our DFT code, in a cell that a learned potential had quenched. A defect's structure is a minimum from a search about one site. It needn't be the lowest there, nor its charge the stable one. The cell has one defect for about 100 O, and a uniform background cancels any charge. Its O are matched to the perfect film's by the least movement, which also names any vacant site, and a distance from the defect is from the nearest of that site and its H. r²SCAN and LAK are meta-GGAs, and HSE06 is a screened hybrid. A quadrupole coupling, as NMR sees it, is C_Q = eQV_zz/h, where V_zz is the largest principal value in size of the electric field gradient at the nucleus, with the atoms at rest and no spin. η is that tensor's asymmetry, from 0 to 1, and near 1 the sign of C_Q means little. Q is 2.85783 for ²H, −25.58 for ¹⁷O, 772 for ¹¹⁵In, 107 for ⁷¹Ga and 122 for ⁶⁷Zn, in mb (Pyykkö, Mol. Phys. 116, 1328, 2018), the last good to 8%. The cores are frozen, so their polarisation is left out. The atoms described are any H, any hydroxyl's O, the nearest metal to any H on metal and, where electrons are trapped, the nearby metal or pair of metals whose spheres gain most s electrons in r²SCAN. Beside an H, those must also match the metals that hold the electrons in our DFT code. If that leaves no O or no metal, the most changed one is added, which is that within 4 Å whose 1s level the defect moves most, up or down. In, Ga and Zn count as bonded to O within 2.65, 2.35 and 2.5 Å, and to H within 2.45, 2.2 and 2.25, and H to O within 1.3. Against PySCF's r²SCAN with all electrons in 11 small molecules, the gradients at In, Ga and Zn were on average 10 to 12% too small with the usual potentials, and 2 to 4% with semicore ones, which free the next s and p shells. With either they were about 4% too small at O, and 3% too large at H. In four cells of amorphous InGaZnO₄, semicore potentials raised In's by 10%, Ga's by 9% and Zn's by 4%. No value here is corrected for that. In five defects' cells with the usual potentials, a cutoff of 600 eV or four k-points moved an element's in r²SCAN by under 1% on average. No larger cell was tried, and no second code has repeated a film. Against seven measured couplings of Zn, Ga and O in crystalline oxides and hydroxides, r²SCAN's median miss was 20%, which misses our bar of 15%, LAK's 20% and HSE06's 18%. r²SCAN's were 20 to 26% too small at three Ga, 43% at the one Zn, and up to 17% too large at three O. With semicore potentials, which we tried afterwards, its median miss was 18%. We found none at In or H, or in a film. Sites with no such form, which can be most of them, give no value. Two sites that lead to one form count once, and a quantity is over those that have it in all its methods. The methods share their atoms, so they can agree on a difference that is only the sample's scatter."], "members": [{"member": "In:Ga:Zn = 1:1:2, cooled at 30 K/ps", "note": "Over 12 values, with a standard error of about 1.7. In 4, the form is shallow in r²SCAN, and may ionise in a larger cell. In 2, the form leaves a lasting rearrangement of the film. In 4, the form lies over another that a wider search found at its site. In 12, the form is of a sort that in HSE06 is almost never as stable as charge +1, except in Ga-rich films with no In.", "r²SCAN": 22.5, "LAK": 23.7, "HSE06": 23.6}, {"member": "In:Ga:Zn = 1:3:2, cooled at 10 K/ps", "note": "Over 22 values, with a standard error of about 1.5. In 3, the form leaves a lasting rearrangement of the film. In 22, the form is of a sort that in HSE06 is almost never as stable as charge +1, except in Ga-rich films with no In. In 7, the form lies over another that a wider search found at its site. In 4, the form is shallow in r²SCAN, and may ionise in a larger cell. In 1, the form relaxes to another structure in HSE06.", "r²SCAN": 22.8, "LAK": 24.0, "HSE06": 23.8}], "agreement": {"margin": 2.4, "all methods": {"on_each_member's_sign": {"agree": 2, "disagree": 0}, "on_each_pair's_order": {"agree": 0, "disagree": 0, "too_close_to_tell": 1}}, "LAK against r²SCAN": {"on_each_member's_sign": {"agree": 2, "disagree": 0}, "on_each_pair's_order": {"agree": 0, "disagree": 0, "too_close_to_tell": 1}, "mean_difference": 1.2, "mean_absolute_difference_as_percent_of_the_mean_size": 5.3, "mean_absolute_difference_in_changes_between_members_as_percent_of_their_mean_size": null}, "HSE06 against r²SCAN": {"on_each_member's_sign": {"agree": 2, "disagree": 0}, "on_each_pair's_order": {"agree": 0, "disagree": 0, "too_close_to_tell": 1}, "mean_difference": 1.05, "mean_absolute_difference_as_percent_of_the_mean_size": 4.6, "mean_absolute_difference_in_changes_between_members_as_percent_of_their_mean_size": null}}}, {"quantity": "the mean over a film of the size of ⁷¹Ga's C_Q at the nearest metal to an H on metal at charge +1, in MHz", "methods_and_checks": ["Plane-wave PAW DFT in VASP 6.6.1, with the potentials In_d, Ga_d_GW, Zn, O and H, at 450 eV, in a periodic amorphous cell of about 72 metal atoms, made self-consistent at the one k-point (¼, ¼, ¼). Each run begins with a rough one in PBEsol, which in a charged cell gives a BRMIX warning, as it starts from neutral atoms. Every run is a single point at a structure that r²SCAN relaxed in our DFT code, in a cell that a learned potential had quenched. A defect's structure is a minimum from a search about one site. It needn't be the lowest there, nor its charge the stable one. The cell has one defect for about 100 O, and a uniform background cancels any charge. Its O are matched to the perfect film's by the least movement, which also names any vacant site, and a distance from the defect is from the nearest of that site and its H. r²SCAN and LAK are meta-GGAs, and HSE06 is a screened hybrid. A quadrupole coupling, as NMR sees it, is C_Q = eQV_zz/h, where V_zz is the largest principal value in size of the electric field gradient at the nucleus, with the atoms at rest and no spin. η is that tensor's asymmetry, from 0 to 1, and near 1 the sign of C_Q means little. Q is 2.85783 for ²H, −25.58 for ¹⁷O, 772 for ¹¹⁵In, 107 for ⁷¹Ga and 122 for ⁶⁷Zn, in mb (Pyykkö, Mol. Phys. 116, 1328, 2018), the last good to 8%. The cores are frozen, so their polarisation is left out. The atoms described are any H, any hydroxyl's O, the nearest metal to any H on metal and, where electrons are trapped, the nearby metal or pair of metals whose spheres gain most s electrons in r²SCAN. Beside an H, those must also match the metals that hold the electrons in our DFT code. If that leaves no O or no metal, the most changed one is added, which is that within 4 Å whose 1s level the defect moves most, up or down. In, Ga and Zn count as bonded to O within 2.65, 2.35 and 2.5 Å, and to H within 2.45, 2.2 and 2.25, and H to O within 1.3. Against PySCF's r²SCAN with all electrons in 11 small molecules, the gradients at In, Ga and Zn were on average 10 to 12% too small with the usual potentials, and 2 to 4% with semicore ones, which free the next s and p shells. With either they were about 4% too small at O, and 3% too large at H. In four cells of amorphous InGaZnO₄, semicore potentials raised In's by 10%, Ga's by 9% and Zn's by 4%. No value here is corrected for that. In five defects' cells with the usual potentials, a cutoff of 600 eV or four k-points moved an element's in r²SCAN by under 1% on average. No larger cell was tried, and no second code has repeated a film. Against seven measured couplings of Zn, Ga and O in crystalline oxides and hydroxides, r²SCAN's median miss was 20%, which misses our bar of 15%, LAK's 20% and HSE06's 18%. r²SCAN's were 20 to 26% too small at three Ga, 43% at the one Zn, and up to 17% too large at three O. With semicore potentials, which we tried afterwards, its median miss was 18%. We found none at In or H, or in a film. Sites with no such form, which can be most of them, give no value. Two sites that lead to one form count once, and a quantity is over those that have it in all its methods. The methods share their atoms, so they can agree on a difference that is only the sample's scatter."], "members": [{"member": "In:Ga:Zn = 1:1:2, cooled at 30 K/ps", "note": "Over 9 values, with a standard error of about 1.3. In 1, the form lies over another that a wider search found at its site. In 2, the form leaves a lasting rearrangement of the film.", "r²SCAN": 12.7, "LAK": 12.6, "HSE06": 13.3}, {"member": "In:Ga:Zn = 1:3:2, cooled at 10 K/ps", "note": "Over 18 values, with a standard error of about 1.2. In 2, the form lies over another that a wider search found at its site. In 1, the form leaves a lasting rearrangement of the film.", "r²SCAN": 17.6, "LAK": 17.6, "HSE06": 18.3}], "agreement": {"margin": 1.8, "all methods": {"on_each_member's_sign": {"agree": 2, "disagree": 0}, "on_each_pair's_order": {"agree": 1, "disagree": 0}}, "LAK against r²SCAN": {"on_each_member's_sign": {"agree": 2, "disagree": 0}, "on_each_pair's_order": {"agree": 1, "disagree": 0}, "mean_difference": -0.05, "mean_absolute_difference_as_percent_of_the_mean_size": 0.3, "mean_absolute_difference_in_changes_between_members_as_percent_of_their_mean_size": 2.0}, "HSE06 against r²SCAN": {"on_each_member's_sign": {"agree": 2, "disagree": 0}, "on_each_pair's_order": {"agree": 1, "disagree": 0}, "mean_difference": 0.65, "mean_absolute_difference_as_percent_of_the_mean_size": 4.3, "mean_absolute_difference_in_changes_between_members_as_percent_of_their_mean_size": 2.0}}}, {"quantity": "the mean over a film of the size of ⁷¹Ga's C_Q at the nearest metal to an H on metal at charge −1 (with two electrons trapped on metals), in MHz", "methods_and_checks": ["Plane-wave PAW DFT in VASP 6.6.1, with the potentials In_d, Ga_d_GW, Zn, O and H, at 450 eV, in a periodic amorphous cell of about 72 metal atoms, made self-consistent at the one k-point (¼, ¼, ¼). Each run begins with a rough one in PBEsol, which in a charged cell gives a BRMIX warning, as it starts from neutral atoms. Every run is a single point at a structure that r²SCAN relaxed in our DFT code, in a cell that a learned potential had quenched. A defect's structure is a minimum from a search about one site. It needn't be the lowest there, nor its charge the stable one. The cell has one defect for about 100 O, and a uniform background cancels any charge. Its O are matched to the perfect film's by the least movement, which also names any vacant site, and a distance from the defect is from the nearest of that site and its H. r²SCAN and LAK are meta-GGAs, and HSE06 is a screened hybrid. A quadrupole coupling, as NMR sees it, is C_Q = eQV_zz/h, where V_zz is the largest principal value in size of the electric field gradient at the nucleus, with the atoms at rest and no spin. η is that tensor's asymmetry, from 0 to 1, and near 1 the sign of C_Q means little. Q is 2.85783 for ²H, −25.58 for ¹⁷O, 772 for ¹¹⁵In, 107 for ⁷¹Ga and 122 for ⁶⁷Zn, in mb (Pyykkö, Mol. Phys. 116, 1328, 2018), the last good to 8%. The cores are frozen, so their polarisation is left out. The atoms described are any H, any hydroxyl's O, the nearest metal to any H on metal and, where electrons are trapped, the nearby metal or pair of metals whose spheres gain most s electrons in r²SCAN. Beside an H, those must also match the metals that hold the electrons in our DFT code. If that leaves no O or no metal, the most changed one is added, which is that within 4 Å whose 1s level the defect moves most, up or down. In, Ga and Zn count as bonded to O within 2.65, 2.35 and 2.5 Å, and to H within 2.45, 2.2 and 2.25, and H to O within 1.3. Against PySCF's r²SCAN with all electrons in 11 small molecules, the gradients at In, Ga and Zn were on average 10 to 12% too small with the usual potentials, and 2 to 4% with semicore ones, which free the next s and p shells. With either they were about 4% too small at O, and 3% too large at H. In four cells of amorphous InGaZnO₄, semicore potentials raised In's by 10%, Ga's by 9% and Zn's by 4%. No value here is corrected for that. In five defects' cells with the usual potentials, a cutoff of 600 eV or four k-points moved an element's in r²SCAN by under 1% on average. No larger cell was tried, and no second code has repeated a film. Against seven measured couplings of Zn, Ga and O in crystalline oxides and hydroxides, r²SCAN's median miss was 20%, which misses our bar of 15%, LAK's 20% and HSE06's 18%. r²SCAN's were 20 to 26% too small at three Ga, 43% at the one Zn, and up to 17% too large at three O. With semicore potentials, which we tried afterwards, its median miss was 18%. We found none at In or H, or in a film. Sites with no such form, which can be most of them, give no value. Two sites that lead to one form count once, and a quantity is over those that have it in all its methods. The methods share their atoms, so they can agree on a difference that is only the sample's scatter."], "members": [{"member": "In:Ga:Zn = 1:1:2, cooled at 30 K/ps", "note": "Over 10 values, with a standard error of about 2.3. In 7, the form is shallow in r²SCAN, and may ionise in a larger cell. In 4, the form leaves a lasting rearrangement of the film. In 7, the form lies over another that a wider search found at its site. In 10, the form is of a sort that in HSE06 is almost never as stable as charge +1, except in Ga-rich films with no In.", "r²SCAN": 15.6, "LAK": 15.6, "HSE06": 16.1}, {"member": "In:Ga:Zn = 1:3:2, cooled at 10 K/ps", "note": "Over 15 values, with a standard error of about 2.0. In 4, the form leaves a lasting rearrangement of the film. In 15, the form is of a sort that in HSE06 is almost never as stable as charge +1, except in Ga-rich films with no In. In 6, the form is shallow in r²SCAN, and may ionise in a larger cell. In 5, the form lies over another that a wider search found at its site.", "r²SCAN": 19.8, "LAK": 19.7, "HSE06": 20.4}], "agreement": {"margin": 3.2, "all methods": {"on_each_member's_sign": {"agree": 2, "disagree": 0}, "on_each_pair's_order": {"agree": 1, "disagree": 0}}, "LAK against r²SCAN": {"on_each_member's_sign": {"agree": 2, "disagree": 0}, "on_each_pair's_order": {"agree": 1, "disagree": 0}, "mean_difference": -0.05, "mean_absolute_difference_as_percent_of_the_mean_size": 0.3, "mean_absolute_difference_in_changes_between_members_as_percent_of_their_mean_size": 2.4}, "HSE06 against r²SCAN": {"on_each_member's_sign": {"agree": 2, "disagree": 0}, "on_each_pair's_order": {"agree": 1, "disagree": 0}, "mean_difference": 0.55, "mean_absolute_difference_as_percent_of_the_mean_size": 3.1, "mean_absolute_difference_in_changes_between_members_as_percent_of_their_mean_size": 2.4}}}]}